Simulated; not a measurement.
{"formula": "Mo2NiRh", "space_group": "Pmmn", "property": "relaxed structure and formation energy", "method": {"name": "r²SCAN", "program": "dft", "known_error": "On alloys and other crystals with few anions or none in our tests, it missed measured formation enthalpies by 0.05 eV per atom and volumes by 1.5% on average. Its competing phases and elements may have used any of our builds. Put on one zero, their energies agreed within 0.13 meV per atom in nine of ten, but about one magnetic run in fifty ended in another state."}, "notes": ["A learned potential took the relaxation's first steps, and DFT finished it. No distortion of lower symmetry was looked for, except any that an order of spins or orbitals brings, so the crystal may be unstable against one.", "The hull is built from a list of measured and predicted phases of these elements, in the same method. Most of those were relaxed by a learned potential and then loosely by DFT, which in a few left the potential's cell as it was.", "In our tests the cohesive energies of 22 transition metals missed by 0.4 eV per atom on average, and a compound carries its elements' errors in proportion.", "The states at the Fermi level are averaged over about 0.1 eV.", "The formation energy is relative to bcc Mo, ferromagnetic fcc Ni and fcc Rh.", "Our list of phases has no other structure of this formula, so none was compared."], "values": {"formation_energy_eV_per_atom": -0.091, "energy_above_hull_meV_per_atom": 24, "cohesive_energy_eV_per_atom": 5.43, "band_gap_eV": 0.0, "states_at_fermi_level_per_eV_per_atom": 0.62, "unenhanced_sommerfeld_coefficient_mJ_per_K2_per_mol_of_atoms": 1.47, "density_g_per_cm3": 10.71, "volume_Å3_per_atom": 13.7, "magnetic_order": "none", "dimensions_of_bonding": 3, "is_polar": false, "nearest_neighbours_Å": {"Mo–Mo": 2.61, "Ni–Rh": 2.65}, "neighbours": {"Mo": "4 Mo (1 at 2.61, 1 at 2.70 and 2 at 2.72 Å), 4 Rh (2 at 2.66, 1 at 2.67 and 1 at 2.79 Å) and 4 Ni (2 at 2.67, 1 at 2.70 and 1 at 2.73 Å) [anticuboctahedron]", "Ni": "4 Rh (2 at 2.65 and 2 at 2.67 Å) and 8 Mo (4 at 2.67, 2 at 2.70 and 2 at 2.73 Å) [anticuboctahedron]", "Rh": "4 Ni (2 at 2.65 and 2 at 2.67 Å) and 8 Mo (4 at 2.66, 2 at 2.67 and 2 at 2.79 Å) [anticuboctahedron]"}, "shortest_distances_of_other_pairs_Å": {"Rh–Rh": 3.74, "Ni–Ni": 3.78}, "lowest_mixture_of_other_formulas": [{"formula": "MoNi2Rh", "space_group": "Pnma", "share_of_atoms": 0.5, "formation_energy_eV_per_atom": -0.133, "structure_is_by_analogy": true}, {"formula": "Mo", "share_of_atoms": 0.312}, {"formula": "MoRh2", "space_group": "Pnma", "share_of_atoms": 0.188, "formation_energy_eV_per_atom": -0.256, "structure_is_from": "Alexandria"}], "energy_above_that_mixture_meV_per_atom": 24}, "structure": {"origin_choice": 2, "cell": {"a": 4.347, "b": 5.302, "c": 4.756}, "sites": [["Mo", "4e", 0.25, 0.0043, 0.1714], ["Ni", "2a", 0.25, 0.25, 0.6682], ["Rh", "2b", 0.25, 0.75, 0.657]], "relaxed_in": "r²SCAN", "before_relaxation": {"source": "a calculated one from the Alexandria database", "space_group": "Pmmn", "origin_choice": 2, "cell": {"a": 4.398, "b": 5.35, "c": 4.794}, "sites": [["Mo", "4e", 0.25, 0.0039, 0.1713], ["Ni", "2a", 0.25, 0.25, 0.6688], ["Rh", "2b", 0.25, 0.75, 0.6579]]}}, "notes_on_the_results": {"notes": ["No lower state came from starting with parallel or opposed spins."]}, "run_times": {"relaxation_and_ground_state": ["The learned potential PET-OMat, first guess at the structure, which DFT may not use (8 atoms): 11 s on 4 vCPUs (Intel Xeon).", "r²SCAN single point, 9 runs (8 atoms): from 10 s (300 k-points, light settings) to 29 s (300 k-points, spin-polarised, light settings) on 4 vCPUs (Intel Xeon), summing to 2.8 min.", "r²SCAN single point, 4 runs (16 atoms, spin-polarised, light settings): from 10 s to 24 s (both of those: 150 k-points) on 16 vCPUs, summing to 60 s.", "r²SCAN relaxation (8 atoms, 360 k-points, 6 steps): 8 s on 16 vCPUs (AMD EPYC).", "r²SCAN single point with band energies (8 atoms, 420 k-points, bands at 330 k-points): 10 s on 16 vCPUs (AMD EPYC).", "Together these used 33 vCPU-minutes."]}}